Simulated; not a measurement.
{"step": "AlH(CH3)I* → AlH(CH3)* + I*", "face": "Al₃Ta(110)", "about": "Part of a network of reactions for the thermal atomic layer deposition of Al3Ta on itself. The slab was cut from the crystal at rev-vdW-DF2's lattice (a = 3.846, c = 8.550 Å), and is 8.1 Å thick, with its lowest 57% of atoms held and Al outermost. In rev-vdW-DF2 it had the lowest surface energy of 23 endings of 9 low-index faces that aren't polar, each in its smallest cell, at chemical potentials midway between those of the film's equilibria with its two neighbouring solids. In rev-vdW-DF2's tests of this slab with Cl, CO and an adatom, a finer k-mesh than the energies' moved an energy of adsorption by up to 0.01 eV (0.7%), a wider cell (where the site was the same) by 0.01 eV (0.6%), and more held layers by 0.04 eV (2.3%), where the percentages are of those energies' mean size.", "method": "Plane-wave PAW DFT in our DFT code. rev-vdW-DF2 made the structures and vibrations, from starts that learned potentials proposed, and r²SCAN+rVV10, optB88-vdW and RPBE are single points on those structures. optB88-vdW is close kin to rev-vdW-DF2, so their agreement shows little, and RPBE has no dispersion, so it binds large fragments too weakly. A star marks what is adsorbed. Each fragment is alone in its cell on a clean face, where a film that grows is crowded and rough. Energies are electronic, with no zero-point energy unless they say so. The slab is Al66Ta18, with its lowest 48 atoms held, in a cell of 1.40 nm² by 25 Å, with a dipole correction. Its k-mesh is 2×2 shifted for structures and 3×3 for energies, which are extrapolated from a Gaussian smearing of 0.2 eV. Each energy had a search for lower electronic states. rev-vdW-DF2's also tested for a magnet, and the other methods have spin only where it found one. Wavenumbers are with the slab held still, so by the reduced mass the stretch of a bond to one of its atoms is too low, by up to about half where that atom is much the lighter. Reactants and products are each at their lowest found, and apart, from runs that aren't among those timed here. Free molecules and solids were relaxed in rev-vdW-DF2 too, in cells and meshes of their own, and each method has one cutoff for them and the slab. Atoms count as bonded within 1.22 times the sum of their covalent radii plus 0.1 Å, and hollows of different stacking aren't told apart.", "search": "The learned potential PET-MAD began 18 scans and 40 guesses with the bonds half made, and refined the lowest, which it also tried at 24 other places. Another learned potential climbed from 32 copies of the lowest tops. DFT tried 2 of the lowest paths, and a lower one may exist. Moves between sites and conformers are taken to be faster than the step. One calculator jumped between all these structures, which is the likely cause of any warning on its trajectory's energy.", "known_errors": ["Against 15 barriers of small molecules on Ru, Rh, Ir and NiAl, derived from measurements (three are those of functionals that match molecular beams, one of them RPBE), the mean absolute error was 0.41 eV (46% of the mean size) in rev-vdW-DF2, 0.50 (55%) in r²SCAN+rVV10, 0.35 (39%) in optB88-vdW and 0.16 (18%) in RPBE. On average rev-vdW-DF2 put the 7 from the gas 0.56 eV (77%) too low, the 5 splittings on the surface 0.29 eV (31%) too low and the 3 recombinations 0.28 eV (22%) too high. In rev-vdW-DF2, 29 differences between them of over 0.2 eV (0.87 on average) were 58% off, and 86% had the right sign. So rev-vdW-DF2 missed our pass mark (0.2 eV and 25%, with differences under 50% off and 85% right in sign). RPBE met it. Trends between faces are barely tested. No measured case had a halogen, a precursor or a large ligand, or was on Mo or a silicide.", "In all 26 whole reactions that were checked against tabulated enthalpies (of metal halides, carbonyls and RuO₄), all four methods put the way from the gaseous precursor to the film too far uphill, by a mean 1.6 to 1.9 eV a molecule (47% to 57% of the mean size). Their spread doesn't show this error, and how it's shared among the steps is unknown.", "A random 162 steps were searched again on PET-MAD alone, about three times as hard and from another seed. In rev-vdW-DF2 its top was over 0.1 eV lower (about 14% of a typical barrier) in 24, and that much higher in 11. Only 10 of the lower ones were converged saddles that lead to the products, and those were at most 0.5 eV lower.", "As a test of the program alone, VASP made r²SCAN+rVV10 single points on the same structures for 1099 steps of smaller fragments without spin. Its barriers differed from our DFT code's by a mean 0.004 eV (0.6% of their mean size), and by at most 0.03."], "outcome": "The top is a saddle that was converged on DFT's forces, with a negative curvature along its mode. DFT relaxations from its two sides gave the structures before and after it. Those could stop at 0.05 eV/Å, so either may be a shelf and no true minimum.", "top_above_the_reactants_eV": {"rev-vdW-DF2": 0.34, "r²SCAN+rVV10": 0.39, "optB88-vdW": 0.35, "RPBE": 0.36, "range": "0.05 eV, 14% of their mean size (0.05 eV without RPBE)"}, "top_above_the_free_molecule_eV": {"rev-vdW-DF2": -1.79, "r²SCAN+rVV10": -1.94, "optB88-vdW": -1.74, "RPBE": -1.03, "range": "0.91 eV, 56% of their mean size (0.20 eV without RPBE)", "signs": "agree"}, "reaction_energy_eV": {"rev-vdW-DF2": 0.31, "r²SCAN+rVV10": 0.35, "optB88-vdW": 0.31, "RPBE": 0.2, "range": "0.15 eV, 51% of their mean size (0.04 eV without RPBE)", "signs": "agree"}, "rates": {"about": "By transition-state theory, at kT/h over the highest in free energy of the top and the two sides, with no tunnelling, diffusion or count of equivalent paths. Where two fragments meet, a constant is per site, and is to be multiplied by both coverages. The adsorbate's atoms vibrate harmonically on a rigid slab, with imaginary modes and those under 50 cm⁻¹ raised to that, which understates the entropy of what is loosely bound.", "°C": [200, 300, 400], "forward": {"rev-vdW-DF2_zero_point_change_to_the_top_eV": 0.0, "rev-vdW-DF2_prefactor_over_the_top_at_300_°C_per_s": "1.1e+12", "log10_rate_constant_per_s": {"rev-vdW-DF2": [8.4, 9.0, 9.5], "r²SCAN+rVV10": [7.9, 8.7, 9.2], "optB88-vdW": [8.3, 9.0, 9.4], "RPBE": [8.2, 8.9, 9.3], "range": [0.5, 0.3, 0.3], "range_without_RPBE": [0.5, 0.3, 0.3]}}, "backward": {"rev-vdW-DF2_zero_point_change_to_the_top_eV": 0.0, "rev-vdW-DF2_prefactor_over_the_top_at_300_°C_per_s": "4.0e+11", "log10_rate_constant_per_s": {"rev-vdW-DF2": [11.2, 11.2, 11.3], "r²SCAN+rVV10": [11.2, 11.2, 11.3], "optB88-vdW": [11.2, 11.2, 11.3], "RPBE": [9.9, 10.2, 10.4], "range": [1.3, 1.0, 0.9], "range_without_RPBE": [0.0, 0.0, 0.0]}}, "from_the_gas": {"about": "Of an ideal gas that is trapped at every collision, and then either leaves or takes this step, on 15 sites a nm².", "collisions_per_site_and_s_at_10_Pa": [6200.0, 5600.0, 5200.0], "log10_chance_per_collision": {"rev-vdW-DF2": [0.0, 0.0, 0.0], "r²SCAN+rVV10": [0.0, 0.0, 0.0], "optB88-vdW": [0.0, 0.0, 0.0], "RPBE": [0.0, 0.0, 0.0], "range": [0.0, 0.0, 0.0], "range_without_RPBE": [0.0, 0.0, 0.0]}}}, "in_rev-vdW-DF2": {"apart": {"AlH(CH3)I*": "Al to 3 Al and 1 Ta; H to 1 Al; I to 1 Al", "AlH(CH3)*": "Al to 3 Al and 1 Ta; H to 1 Al", "I*": "I to 2 Al"}, "along_the_path": {"before": {"eV_against_the_top_on_the_structures_mesh": -0.05, "parting_Al1–I7_Å": 2.77, "bonded": "Al to 2 Al and 1 Ta; H to 1 Al; I to 1 Al"}, "top": {"eV_against_the_top_on_the_structures_mesh": 0.0, "parting_Al1–I7_Å": 3.25, "bonded": "Al to 3 Al and 1 Ta; H to 1 Al; I to 1 Al"}, "after": {"eV_against_the_top_on_the_structures_mesh": -0.1, "parting_Al1–I7_Å": 4.01, "bonded": "Al to 3 Al and 1 Ta; H to 1 Al; I to 2 Al"}}, "at_the_top": {"bonds_to_the_slab_Å": {"Al1–Al(s)": [2.65, 2.89, 3.11], "Al1–Ta(s)": [2.71], "H6–Al(s)": [1.71], "I7–Al(s)": [2.73]}, "own_bonds_Å": {"Al1–C2": 1.98, "C2–H3": 1.1, "C2–H4": 1.1, "C2–H5": 1.1, "Al1–H6": 1.87, "Al1–I7": 3.25}, "bader_charge_e": -0.93, "bader_charges_e": {"Al1": 1.31, "C2": -0.71, "H3": 0.01, "H4": -0.0, "H5": -0.0, "H6": -0.85, "I7": -0.69}, "work_function_eV": {"clean": 4.01, "with_it": 4.32}, "d_band_centre_of_the_bonded_atoms_when_clean_eV": 0.47, "largest_move_of_a_slab_atom_Å": 0.18, "wavenumbers_cm-1": "28i 28 84 97 121 135 189 205 215 494 601 626 664 961 1164 1382 1393 1412 2920 2996 3012", "structure_Å": "Al1 0.00 0.00 1.42; C2 -0.94 -0.73 3.00; H3 -0.59 -0.22 3.91; H4 -2.02 -0.53 2.89; H5 -0.79 -1.81 3.14; H6 -0.65 1.72 1.76; I7 2.56 -1.58 2.67; Ta(s) 0.50 -0.14 -1.24; Al(s) -0.91 2.13 0.12; Al(s) -0.89 -2.32 -0.06; Al(s) 1.90 1.99 -0.04; Al(s) 1.88 -2.27 0.11"}}, "notes": ["No barrier was sought between the gas and its adsorbed state."], "run_times": ["a search for a fragment's poses with the learned potential PET-MAD (91 atoms): 444 s on 16 vCPUs (AMD EPYC).", "a search for a step's saddles with the learned potential PET-MAD (91 atoms): 1,220 s on 16 vCPUs (AMD EPYC).", "rev-vdW-DF2 search for a saddle and its ends in our DFT code, with the learned potential PET-MAD choosing the steps (91 atoms): 522 s on 16 vCPUs (AMD EPYC).", "rev-vdW-DF2 relaxation of a slab in our DFT code (84 atoms): 35 s on 16 vCPUs (AMD EPYC).", "rev-vdW-DF2 single point on a slab in our DFT code, with a search for lower electronic states, 3 runs (84 to 91 atoms): 18 to 647 s each on 16 vCPUs (AMD EPYC, Intel Xeon).", "r²SCAN+rVV10 single point on a slab in our DFT code, with a search for lower electronic states, 2 runs (84 to 91 atoms): 126 to 305 s each on 16 vCPUs (AMD EPYC, Intel Xeon).", "optB88-vdW single point on a slab in our DFT code, with a search for lower electronic states, 2 runs (84 to 91 atoms): 29 to 53 s each on 16 vCPUs (AMD EPYC).", "RPBE single point on a slab in our DFT code, with a search for lower electronic states, 2 runs (84 to 91 atoms): 28 to 105 s each on 16 vCPUs (AMD EPYC, Intel Xeon).", "searches for saddles and their ends with a learned potential, and not DFT (91 atoms): 14 s on one shared H100.", "rev-vdW-DF2 force constants of an adsorbate by finite differences in our DFT code, 2 runs (91 atoms): 240 to 507 s each on 16 vCPUs (AMD EPYC, Intel Xeon)."]}